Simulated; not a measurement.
{"formula": "AgBr2Cl6", "space_group": "C2/c", "property": "Bader charges", "method": {"name": "r²SCAN+rVV10, with Bader's analysis of the density", "program": "our DFT code", "known_error": "In our tests on over 100 crystals, our DFT code's and VASP's mean charges of an element differed by 0.01 e in the median, and by about 0.3 e at most, in perchlorates, where our DFT code's match a calculation with all the electrons."}, "notes": ["Sites are numbered by element in the order of the structure's list, and are given only where an element's atoms differ by 0.05 e or more.", "A Bader charge is not an oxidation state: in a salt it's usually smaller, and in an alloy it also counts how the atoms share the space.", "Our own script averages the atoms' charges, and gives any maximum of the density on a bond between two like atoms of a non-metal or metalloid to those atoms.", "The remaining notes are on the crystal's structure and ground state.", "Without a U, the gap in r²SCAN+rVV10 of a compound with moments on an open d shell can be several times too narrow.", "r²SCAN+rVV10 can choose the wrong magnetic order, or give one to a crystal that really has none."], "caution": "The crystal's structure or ground state is in some doubt; see the notes after the results.", "structure": {"cell": {"a": 9.6, "b": 11.534, "c": 10.062, "beta": 90.22}, "sites": [["Ag", "4e", 0, 0.2746, 0.25], ["Br", "8f", 0.2435, -0.0251, 0.7563], ["Cl", "8f", 0.0895, 0.1261, 0.404], ["Cl", "8f", 0.1055, 0.4253, 0.392], ["Cl", "8f", 0.2444, 0.1813, 0.9348]], "relaxed_in": "r²SCAN+rVV10", "starting_structure": "a calculated one from the Alexandria database"}, "values": {"mean_charges_e": {"Ag": 0.83, "Br": 0.23, "Cl": -0.22}, "charges_of_unlike_sites_e": {"Cl1": -0.3, "Cl2": -0.29, "Cl3": -0.06}, "mean_basin_volumes_Å3": {"Ag": 17.8, "Br": 30.2, "Cl": 28.2}}, "ground_state": {"method": "r²SCAN+rVV10", "program": "our DFT code", "energy_above_hull_meV_per_atom": 43, "magnetic_order": "antiferromagnetic"}, "notes_on_the_results": {"notes": ["The basins leave out 11% of the cell, where the density is under 0.001 electrons per bohr³.", "The remaining notes are on the crystal's structure and ground state.", "The crystal's relaxation moved far from the starting structure."]}, "run_times": {"this_property": ["Our DFT code, r²SCAN+rVV10 single point with Bader charges (36 atoms, 32 k-points, spin-polarised): 2.3 min on 16 vCPUs (Intel Xeon)."]}}